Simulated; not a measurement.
{"material": "amorphous SiO₂/largely crystalline HfO₂ with an oxide layer of 50% Dy and 50% Lu", "family": "dipole layers between amorphous silica and largely crystalline hafnia", "design": {"dopant": "Lu", "codopant": "Dy", "share": 50}, "added_cations_1e14_per_cm2": {"Dy": 3.63, "Lu": 3.63}, "method": "Learned potentials made this structure. NEP89 quenched the two films, and PET-MAD relaxed them, and then, with every mass set to 25 u, melted the middle of the stack at 5000 K, held it at 3200 K for 4.5 ps, cooled it to 1400 K in 9 ps and then to 100 K, and relaxed it. r²SCAN in our DFT code at 500 eV (PAW, Γ point, dipole correction) then relaxed it for up to 12 steps, towards 0.12 eV/Å. Atoms tagged 0 stayed where the potentials put them, and those tagged 2 moved as one body. The undoped stacks' and crystalline oxides' values were calculated beforehand in our DFT code, with the same PAW files. A threshold shift is the vacuum step of a blank, which is the same stack with a layer of HfO₂, less this stack's. The learned potential is poor for open 4f shells, so it melted Y in place of Dy, and only the DFT relaxation tells the two apart. There Dy is trivalent, with its 4f electrons held in the core, so their levels are left out of the gap.", "check_against_measurements": "This method missed its check: for six elements, differences between mean shifts were 0.32 V off, where 0.25 was allowed and predicting no change gives 0.44. That supports a large change's direction, and not its size. The other quantities are unchecked. Measured with Dy alone, in other stacks: about −0.25 V from a 1 nm cap, of which an unknown share reached the interface (Van Elshocht et al., Journal of Vacuum Science and Technology B 27, 209, 2009). No measured shift was compared for Lu.", "limits": "There is no silicon channel, gate metal or fixed charge, and the layer was put at the interface by hand. The potentials have no explicit long-range electrostatics. PET-MAD's energies favour large dipoles more than r²SCAN's do, so it probably exaggerates differences between layers. The slab's free faces can set its gap. The melt's height is fixed by an assumed volume for each oxide, which the added thickness mostly repeats.", "note": "This is one small glass. Its step scatters from glass to glass by 0.6 to 1.2 V, depending on the layer, so only the mean of many is a prediction. A state's shares are as our DFT code divides it among the atoms, and another division would give other shares.", "caution": "Some of these results are doubtful; see the notes after them.", "zero_of_the_shifts": "The blank only adds HfO₂ to HfO₂, which should shift nothing, yet its vacuum step lies 0.26 ± 0.05 V from that of the stack with no layer, for an unknown cause. So the zero of these shifts is unsure by about that much, and those from the blank were mostly more negative than the measured ones.", "threshold_shift_of_all_cells_V": {"mean": -0.386, "standard_error": 0.072, "cells": 128, "mean_from_the_stack_with_no_layer": -0.121}, "r2SCAN": {"vacuum_step_hafnia_less_silica_eV": -2.478, "slab_gap_eV": 3.329, "highest_filled_state_shares": {"O": 0.91, "Si": 0.03, "Hf": 0.01, "Dy": 0.0, "Lu": 0.05}, "lowest_empty_state_shares": {"O": 0.41, "Si": 0.01, "Hf": 0.57, "Dy": 0.01, "Lu": 0.01}, "threshold_shift_V": 1.307, "largest_force_left_eV_per_angstrom": 0.699, "dopants": {"Dy": {"effective_coordination_number": 5.42, "oxygen_bond_angstrom": 2.263, "share_of_its_oxygens_on_Si": 0.4, "share_of_its_oxygens_on_Hf": 0.6}, "Lu": {"effective_coordination_number": 4.58, "oxygen_bond_angstrom": 2.183, "share_of_its_oxygens_on_Si": 0.58, "share_of_its_oxygens_on_Hf": 0.37}}, "Si_O_Si_bridges": 41, "oxygens_on_one_Si": 14, "O_O_bonds": 0}, "structure_from_the_learned_potentials": {"cell_angstrom": [10.5, 10.5, 29.0], "elements": "O O O O O Si Si O O O O O O O Si O O Si O O O Si Si Si Si O O Si O O O Si O Si O O O O O O O Si O O O Si O Si O O Si Si O O Si O Si O O Si Si O O O Si O Si O O Si O Si Hf Hf Hf Hf Hf O O O O Hf O O Hf O Hf Hf Hf O O O O Hf O Hf O O O O O O O O O O O O O O O Hf Hf O Hf O Hf O O O Hf O Hf O O O O Hf O Hf O Hf Hf Hf O O O O O O O O O Hf O O Dy Lu Dy O O Dy O Lu O O Lu O O O Lu O O Dy", "tags": "11101111001111100001111010001011000001101101100001000001001011000110000121212121212221212211122211122221221121121221221211112211111121221221221111111111111111111111", "positions_angstrom": [[4.143, 1.989, 10.217], [2.373, 7.713, 10.54], [3.391, 3.466, 12.426], [6.349, 4.383, 5.833], [6.919, 8.858, 9.467], [3.082, 4.667, 11.396], [5.05, 2.118, 16.38], [4.506, 4.865, 10.584], [3.03, 7.819, 6.186], [0.044, 4.913, 8.564], [0.148, 0.383, 9.872], [9.421, 4.455, 12.644], [0.003, 10.134, 12.49], [2.79, 5.985, 12.315], [4.021, 9.832, 13.641], [4.617, 9.996, 6.354], [5.6, 1.878, 5.84], [1.66, 4.864, 8.62], [2.139, 3.711, 7.588], [5.748, 0.743, 16.096], [7.757, 10.277, 11.531], [3.328, 7.442, 11.826], [2.473, 8.89, 9.453], [7.954, 4.515, 6.098], [5.698, 6.026, 10.7], [3.749, 8.804, 8.534], [10.024, 2.492, 7.519], [2.183, 3.877, 5.967], [6.66, 5.173, 11.687], [4.959, 3.397, 7.913], [4.242, 0.564, 12.469], [8.975, 3.236, 11.638], [3.728, 3.622, 5.537], [8.817, 10.15, 6.234], [9.662, 0.844, 5.502], [1.021, 2.878, 5.372], [1.15, 9.013, 8.532], [6.167, 10.299, 18.942], [6.334, 6.371, 9.274], [2.187, 6.271, 8.025], [6.17, 3.303, 16.618], [3.343, 0.93, 11.141], [5.723, 0.973, 8.312], [9.395, 8.607, 10.037], [2.849, 10.19, 10.307], [6.803, 7.678, 8.384], [1.872, 5.429, 5.558], [10.202, 9.527, 9.016], [5.679, 7.827, 7.215], [2.033, 4.51, 10.167], [5.149, 3.364, 6.285], [10.038, 2.383, 5.891], [9.385, 9.998, 7.735], [8.171, 4.303, 7.713], [5.798, 0.552, 6.73], [1.901, 1.425, 11.748], [9.48, 3.697, 8.461], [8.848, 3.365, 5.351], [1.379, 5.301, 17.839], [4.233, 8.568, 7.02], [7.931, 8.883, 10.789], [9.088, 3.442, 10.027], [7.244, 10.468, 6.35], [8.555, 5.945, 5.581], [9.135, 7.288, 6.3], [6.47, 2.878, 10.036], [5.352, 2.333, 9.08], [8.223, 7.359, 7.659], [0.26, 7.228, 6.478], [1.817, 6.752, 6.514], [8.934, 8.699, 5.499], [0.418, 0.723, 11.421], [1.061, 1.482, 23.212], [5.099, 4.864, 19.525], [3.656, 3.232, 22.128], [5.097, 8.705, 19.463], [8.904, 6.732, 22.104], [9.121, 3.215, 19.899], [2.539, 4.981, 21.832], [10.488, 1.809, 14.478], [7.784, 4.983, 21.82], [7.951, 3.294, 18.004], [5.026, 3.236, 23.601], [7.468, 10.227, 23.638], [6.32, 1.481, 23.224], [9.66, 10.196, 19.954], [3.656, 6.734, 22.125], [9.784, 1.02, 16.165], [8.902, 10.232, 22.103], [2.213, 3.23, 23.649], [9.14, 6.754, 19.994], [3.92, 6.628, 19.913], [4.082, 8.431, 17.761], [6.321, 4.982, 23.221], [10.271, 3.232, 23.579], [1.065, 4.98, 23.214], [6.382, 2.958, 19.358], [6.357, 5.355, 14.496], [1.504, 3.721, 15.404], [5.066, 1.488, 21.642], [5.066, 8.482, 21.641], [7.47, 6.732, 23.635], [2.211, 6.733, 23.641], [9.499, 7.94, 17.687], [7.785, 8.482, 21.817], [10.313, 1.486, 21.623], [1.592, 8.834, 18.592], [8.846, 1.422, 18.043], [10.314, 8.486, 21.624], [4.889, 7.284, 11.369], [8.336, 10.378, 15.212], [6.322, 8.48, 23.219], [7.914, 6.717, 18.31], [7.469, 3.233, 23.637], [1.065, 8.483, 23.212], [6.485, 7.249, 19.521], [3.654, 10.235, 22.124], [5.025, 10.235, 23.596], [6.685, 5.092, 18.137], [2.21, 10.233, 23.645], [0.059, 7.77, 15.98], [1.194, 6.696, 19.843], [10.334, 1.574, 19.406], [6.767, 7.211, 16.609], [10.272, 6.733, 23.579], [5.025, 6.734, 23.601], [3.904, 3.336, 19.964], [10.459, 8.374, 19.567], [9.145, 5.012, 18.031], [5.763, 5.389, 16.304], [1.119, 3.184, 19.333], [0.126, 4.956, 19.464], [8.902, 3.233, 22.104], [5.084, 1.406, 19.52], [2.538, 1.485, 21.829], [10.313, 4.981, 21.626], [0.97, 1.226, 17.53], [2.54, 8.486, 21.831], [5.064, 4.987, 21.642], [3.831, 10.295, 20.056], [10.269, 10.238, 23.578], [7.784, 1.482, 21.826], [3.047, 0.06, 14.736], [2.571, 6.903, 18.287], [8.889, 3.031, 16.155], [4.097, 1.8, 17.737], [2.41, 9.904, 16.869], [10.076, 4.112, 14.824], [2.352, 3.404, 17.407], [3.193, 8.624, 12.904], [9.664, 6.361, 14.853], [7.967, 6.132, 13.208], [7.754, 7.672, 11.828], [5.739, 3.245, 11.879], [3.959, 2.778, 15.404], [5.39, 9.238, 14.2], [6.552, 9.412, 15.878], [4.082, 5.24, 17.623], [1.939, 7.53, 16.349], [7.682, 2.581, 12.437], [8.711, 0.597, 13.147], [10.011, 2.007, 11.857], [0.369, 9.708, 15.858], [2.319, 2.199, 14.042]]}, "structure_after_r2SCAN": {"cell_angstrom": [10.5, 10.5, 29.0], "elements": "O O O O O Si Si O O O O O O O Si O O Si O O O Si Si Si Si O O Si O O O Si O Si O O O O O O O Si O O O Si O Si O O Si Si O O Si O Si O O Si Si O O O Si O Si O O Si O Si Hf Hf Hf Hf Hf O O O O Hf O O Hf O Hf Hf Hf O O O O Hf O Hf O O O O O O O O O O O O O O O Hf Hf O Hf O Hf O O O Hf O Hf O O O O Hf O Hf O Hf Hf Hf O O O O O O O O O Hf O O Dy Lu Dy O O Dy O Lu O O Lu O O O Lu O O Dy", "tags": "11101111001111100001111010001011000001101101100001000001001011000110000121212121212221212211122211122221221121121221221211112211111121221221221111111111111111111111", "positions_angstrom": [[3.743, 1.843, 9.783], [2.423, 7.554, 10.485], [3.471, 3.445, 12.252], [6.349, 4.383, 5.833], [6.9, 8.844, 9.477], [3.14, 4.708, 11.321], [5.384, 2.278, 15.798], [4.543, 4.958, 10.538], [3.03, 7.819, 6.186], [0.044, 4.913, 8.564], [0.128, 0.382, 9.862], [9.499, 4.52, 12.504], [-0.066, 10.135, 12.481], [2.918, 5.977, 12.345], [4.214, 9.873, 13.409], [4.617, 9.996, 6.354], [5.6, 1.878, 5.84], [1.66, 4.864, 8.62], [2.139, 3.711, 7.588], [6.207, 1.083, 15.199], [7.769, 10.408, 11.365], [3.411, 7.431, 11.775], [2.46, 8.789, 9.444], [7.954, 4.515, 6.098], [5.748, 6.064, 10.622], [3.749, 8.804, 8.534], [10.024, 2.492, 7.519], [2.183, 3.877, 5.967], [6.818, 5.292, 11.54], [4.959, 3.397, 7.913], [4.326, 0.561, 12.209], [8.986, 3.26, 11.591], [3.728, 3.622, 5.537], [8.817, 10.15, 6.234], [9.662, 0.844, 5.502], [1.021, 2.878, 5.372], [1.15, 9.013, 8.532], [6.364, 10.525, 17.97], [6.344, 6.345, 9.184], [2.187, 6.271, 8.025], [6.419, 3.446, 16.35], [3.281, 0.881, 10.964], [5.723, 0.973, 8.312], [9.396, 8.595, 10.024], [2.713, 10.0, 10.443], [6.803, 7.678, 8.384], [1.872, 5.429, 5.558], [10.202, 9.527, 9.016], [5.679, 7.827, 7.215], [2.028, 4.549, 10.169], [5.149, 3.364, 6.285], [10.038, 2.383, 5.891], [9.385, 9.998, 7.735], [8.171, 4.303, 7.713], [5.798, 0.552, 6.73], [1.888, 1.408, 11.688], [9.48, 3.697, 8.461], [8.848, 3.365, 5.351], [1.76, 5.428, 17.41], [4.233, 8.568, 7.02], [7.946, 8.955, 10.75], [8.999, 3.415, 9.986], [7.244, 10.468, 6.35], [8.555, 5.945, 5.581], [9.135, 7.288, 6.3], [6.068, 2.735, 10.339], [5.202, 2.292, 9.106], [8.223, 7.359, 7.659], [0.26, 7.228, 6.478], [1.817, 6.752, 6.514], [8.934, 8.699, 5.499], [0.393, 0.711, 11.41], [1.498, 1.58, 22.708], [5.458, 4.867, 19.042], [4.093, 3.331, 21.623], [5.505, 8.811, 18.923], [9.341, 6.831, 21.6], [9.498, 3.392, 19.446], [2.976, 5.079, 21.327], [10.752, 1.929, 14.244], [8.221, 5.082, 21.315], [8.297, 3.425, 17.596], [5.464, 3.335, 23.096], [7.906, 10.325, 23.133], [6.758, 1.579, 22.719], [10.058, 10.289, 19.468], [4.094, 6.832, 21.62], [10.085, 1.057, 15.854], [9.339, 10.33, 21.599], [2.65, 3.328, 23.144], [9.499, 6.816, 19.443], [4.478, 6.813, 19.396], [4.534, 8.517, 17.22], [6.758, 5.08, 22.716], [10.708, 3.33, 23.075], [1.502, 5.078, 22.71], [6.724, 3.09, 18.98], [6.284, 5.127, 14.032], [1.774, 3.794, 15.148], [5.503, 1.587, 21.137], [5.503, 8.581, 21.136], [7.907, 6.831, 23.13], [2.648, 6.831, 23.136], [10.037, 8.0, 17.126], [8.222, 8.58, 21.312], [10.75, 1.584, 21.118], [2.051, 8.939, 18.255], [9.189, 1.566, 17.703], [10.751, 8.584, 21.12], [4.976, 7.334, 11.32], [8.615, 10.304, 15.166], [6.76, 8.578, 22.714], [8.385, 6.855, 17.582], [7.906, 3.332, 23.132], [1.502, 8.582, 22.707], [7.244, 8.049, 18.541], [4.091, 10.334, 21.619], [5.462, 10.334, 23.091], [7.026, 5.324, 17.802], [2.647, 10.331, 23.14], [0.485, 7.984, 15.357], [1.596, 6.807, 19.409], [10.719, 1.71, 18.968], [7.2, 7.075, 15.863], [10.709, 6.832, 23.074], [5.462, 6.832, 23.096], [4.224, 3.36, 19.414], [10.836, 8.47, 19.06], [9.542, 5.076, 17.436], [5.979, 5.418, 15.876], [1.478, 3.335, 18.922], [0.472, 5.105, 18.964], [9.339, 3.331, 21.6], [5.424, 1.534, 18.947], [2.975, 1.583, 21.325], [10.75, 5.079, 21.122], [1.34, 1.338, 17.218], [2.977, 8.584, 21.326], [5.501, 5.085, 21.137], [4.307, 10.402, 19.547], [10.706, 10.336, 23.073], [8.222, 1.58, 21.321], [3.341, 0.207, 14.52], [2.936, 7.02, 17.817], [9.014, 3.056, 15.745], [4.438, 1.808, 17.123], [2.774, 10.109, 16.576], [10.327, 4.201, 14.585], [2.708, 3.51, 17.04], [3.278, 8.632, 12.846], [9.958, 6.453, 14.53], [8.068, 6.235, 13.125], [7.808, 7.856, 11.909], [5.795, 3.531, 12.226], [4.326, 3.046, 14.878], [5.557, 9.268, 14.026], [6.655, 9.618, 15.803], [4.387, 5.308, 17.213], [2.291, 7.678, 15.942], [7.734, 2.667, 12.479], [8.585, 0.645, 13.063], [9.975, 1.997, 11.8], [0.806, 9.919, 15.521], [2.491, 2.208, 13.802]]}, "notes_on_the_results": {"known_limit": "Where our DFT code holds a lanthanide's 4f shell in the core, it uses pslibrary's PAW files with an added f projector. That projector was set by agreement with VASP, so a repeat in VASP isn't wholly independent. "}, "run_times": ["melt and quench of 2 cells with the learned potential PET-MAD, 64 runs (164 atoms): 3,044 to 5,144 s each on 4 vCPUs (AMD EPYC).", "r²SCAN relaxation in our DFT code, 128 runs (164 atoms): 127 to 1,263 s each on 16 vCPUs (AMD EPYC, Intel Xeon).", "HSE06 single point in our DFT code, 4 runs (164 atoms): 567 to 900 s each on 16 vCPUs (AMD EPYC)."]}